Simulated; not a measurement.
{"formula": "Ba4Cu3Ge20", "space_group": "Pm-3n", "property": "relaxed structure and ground state", "method": {"name": "BLYP", "program": "dft", "in_general": "The crystal is relaxed with density functional theory in a plane-wave PAW code, using BLYP, a GGA functional, with spin. DFT starts from a learned potential's guess (PET-MAD or PET-OMat) where that lies near the starting structure, and from the starting structure too where the guess goes far. A few collinear magnetic orders are tried wherever a moment survives, and the relaxation keeps the starting symmetry unless such an order lowers it. All this is at 0 K, for perfectly ordered crystals, without zero-point energy, spin–orbit coupling, a Hubbard U or long-range dispersion forces."}, "structure": {"cell": {"a": 11.068}, "sites": [["Ba", "2a", 0, 0, 0], ["Ba", "6c", 0.25, 0, 0.5], ["Cu", "6d", 0.25, 0.5, 0], ["Ge", "16i", 0.183, 0.183, 0.183], ["Ge", "24k", 0, 0.1192, 0.3172]], "relaxed_in": "BLYP", "starting_structure": "a measured one from the Crystallography Open Database", "before_relaxation": {"space_group": "Pm-3n", "cell": {"a": 10.676}, "sites": [["Ba", "2a", 0, 0, 0], ["Ba", "6c", 0.25, 0, 0.5], ["Cu", "6d", 0.25, 0.5, 0], ["Ge", "16i", 0.1832, 0.1832, 0.1832], ["Ge", "24k", 0, 0.1194, 0.3148]]}}, "values": {"volume_Å3_per_atom": 25.11, "density_g_per_cm3": 5.37, "formation_energy_eV_per_atom": -0.257, "band_gap_eV": 0.0, "magnetic_order": "none"}, "measured": ["Measured at an unlisted temperature: a = 10.676 Å (Johnsen et al., Chemistry of Materials 18, 4633, 2006; COD 4002394). The relaxed volume is 11.4% larger. In the measured cell, the relaxed fractional coordinates put every atom within 0.03 Å of its measured place."], "notes_on_the_results": {"notes": ["Relaxed Ba₄Cu₃Ge₂₀: space group Pm-3n, 54 atoms in the primitive cell, 25.11 Å³ per atom, 5.37 g/cm³", "Neighbours: Ba1 has 20 Ge (8 at 3.51 and 12 at 3.75 Å). Ba2 has 16 Ge (8 at 3.67 and 8 at 4.12 Å) and 4 Cu at 3.91 Å [4 more Ge at 4.28 Å]. Cu has 4 Ge at 2.49 Å and 4 Ba at 3.91 Å. Ge1 has 4 Ge (1 at 2.57 and 3 at 2.61 Å), 4 Ba (1 at 3.51 and 3 at 4.12 Å) and 3 Cu at 4.12 Å [6 more Ge at 4.05 to 4.14 Å]. Ge2 has 1 Cu at 2.49 Å, 3 Ge (2 at 2.61 and 1 at 2.64 Å) and 3 Ba (2 at 3.67 and 1 at 3.75 Å) [1 more Ba at 4.28 Å].", "Formation energy: −0.257 eV per atom, from bcc Ba (space group Im-3m), fcc Cu (space group Fm-3m) and Ge (space group Fd-3m).", "Magnetism: no moments survive from a start with parallel spins.", "Band gap (BLYP): none, so it is a metal. Its Fermi level lies about 0.2 eV below a gap of about 0.3 eV, with 2 holes between them for every 54 atoms. The density of states at the Fermi level, averaged over about 0.1 eV, is 0.35 per eV per atom."]}, "run_times": {"this_calculation": ["The learned potential PET-MAD, first guess at the structure, which DFT may not use (54 atoms): 14 s on 4 vCPUs (AMD EPYC).", "BLYP single point, 3 runs (54 atoms): from 25 s (32 k-points, spin-polarised, light settings) to 51 s (5×5×5 k-mesh) on 16 vCPUs, summing to 1.9 min.", "BLYP single point (54 atoms, 32 k-points, light settings): 62 s on 4 vCPUs (AMD EPYC).", "BLYP relaxation (54 atoms, 32 k-points, 6 steps): 84 s on 16 vCPUs (Intel Xeon).", "BLYP single point with band energies, 2 runs (54 atoms, 32 k-points, bands at 19 k-points): 47 to 70 s each on 16 vCPUs (Intel Xeon).", "Together these used 89 vCPU-minutes."]}}